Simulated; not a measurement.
{"formula": "RbMoO3(IO3)", "space_group": "Pna2_1", "property": "point defect", "of": {"defect": "interstitial Rb"}, "method": {"name": "DD-RSH-CAM supercell at one k-point, with the atoms held where r²SCAN left them after a search in PBEsol, and corrected for its size", "program": "VASP 6.6.1, with our DFT code for the band gap and the permittivities, and pydefect 0.10.1 for the correction"}, "notes": ["Charges from +1 to −1 were calculated, in a supercell of 72 atoms whose images lie 10.7 Å apart. There, at one mean-value k-point, away from Γ, VASP relaxed seven defect structures with PBEsol, and then, with r²SCAN, the best at each charge that the defect held. A relaxation stops, often at its first step in the second functional, once it is predicted to gain under 4 meV more in the first or 8 meV in the second, and that gain is counted. One that runs out of steps may have up to 50 meV left. The size correction (after Kumagai and Oba) uses a static permittivity of 9 to 22 by axis.", "Only its likeliest places were calculated, so a lower one may have been missed. Only the nearest neighbours are listed, so longer bonds may be left out.", "The remaining notes are on the crystal's structure and ground state.", "The gap in r²SCAN is typically 20 to 30% too narrow, by our tests."], "caution": "Some of these results are doubtful; see the notes after them.", "structure": {"cell": {"a": 7.744, "b": 10.315, "c": 7.38}, "sites": [["Rb", "4a", 0.0198, 0.1193, 0], ["Mo", "4a", 0.0073, 0.4697, 0.2326], ["I", "4a", 0.2219, 0.7407, 0.0678], ["O", "4a", 0.0611, 0.5183, 0.9744], ["O", "4a", 0.0717, 0.1556, 0.5623], ["O", "4a", 0.1319, 0.6516, 0.6687], ["O", "4a", 0.1359, 0.6596, 0.2705], ["O", "4a", 0.2016, 0.3916, 0.2653], ["O", "4a", 0.2193, 0.39, 0.684]], "relaxed_in": "r²SCAN", "starting_structure": "a measured one from the Crystallography Open Database"}, "values": {"host_band_gap_eV": 5.12, "stable_charges": [1, 0], "further_charges_may_be_stable": true, "transition_levels": [{"charges": "+1/0", "above_valence_band_eV": 4.05, "below_conduction_band_eV": 1.08}]}, "ground_state": {"method": "r²SCAN", "program": "our DFT code", "energy_above_hull_meV_per_atom": 0, "magnetic_order": "none"}, "notes_on_the_results": {"notes": ["VASP then ran DD-RSH-CAM on two of the defect's structures and on the perfect cell, with the atoms held. Those are the states that were stable in r²SCAN or might become so, and the hybrid hasn't tested any other charge. The valence-band top is the perfect cell's highest level, moved by r²SCAN's step from its k-point to the true top, and the gap of 5.1 eV is DD-RSH-CAM's by our DFT code. These values leave out spin–orbit coupling, which hardly changes the ground state's gap. DD-RSH-CAM's share of exact exchange falls from 100% at short range to 26% at long range, which is the inverse of the crystal's electronic permittivity, and is half way between at 0.4 Å. Where a band edge is made of d levels whose shell isn't full, DD-RSH-CAM's gap can be far too wide: by 1 to 3 eV in the monoxides from MnO to NiO (Liu et al., 2020, J. Phys.: Condens. Matter 32, 015502). In our tests it is 0.7 eV too wide in TiO₂, whose shell is empty, and in LiCoO₂, whose cobalt has no moment, it is 6.5 eV where HSE06 gives 4.2.", "As the Fermi level rises through the gap, the defect's charge goes from +1 to 0. (+1/0) lies 4.05 eV above the valence-band top and 1.08 eV below the conduction-band bottom. No negative state was found to be stable in the gap (but no starting structure put a second electron into the first one's distortion).", "Counting from the valence-band top, the study from r²SCAN's energies, in HSE06's gap of 3.8 eV, has (+1/0) at 2.88 eV. That puts (+1/0) 0.88 eV below HSE06's conduction-band bottom. That study's energy at a charge of 0 isn't plain r²SCAN's, whose self-interaction tends to spread a carrier. The trapped electron's energy is taken from its orbital, as calculated in the same structure without that carrier.", "At a charge of +1, it has 6 O at 2.71 to 3.11 Å and 2 Rb at 3.13 Å, and one Rb atom has moved 1.3 Å away from it. At a charge of 0, with one unpaired electron and 80% of the atoms' spin on one Mo, it has 6 O at 2.74 to 3.13 Å and 2 Rb at 3.13 Å, and one Rb atom has moved 1.3 Å away from it.", "At a charge of 0, DD-RSH-CAM leaves a force of 1.3 eV/Å, net of any in the perfect cell, on an atom, so that state might gain up to some tenths of an eV by relaxing. With self-interaction taken out, the study in r²SCAN traps an electron 0.88 eV from the conduction-band bottom, at a charge of 0. Methods can differ by half an eV or more on such a carrier, even on one structure."], "on_the_method": {"known_error": "This sort of defect wasn't checked systematically, but donors' levels deeper than 0.1 eV were 0.4 eV from measured ones on average, and anion vacancies' 0.2 eV."}}, "run_times": {"this_property": ["Our DFT code, r²SCAN DFPT permittivity and Born charges with their ground state (36 atoms, 36 k-points, further k-points of its own for the field's response): 66 s on 16 vCPUs (Intel Xeon).", "Our DFT code, RPA@r²SCAN dielectric matrix at one q-point with its ground state (36 atoms, 2 k-points, 2,460 empty bands, 100 eV screening cutoff): 2.0 min on 16 vCPUs (AMD EPYC).", "Our DFT code, DD-RSH-CAM single point (36 atoms, 3×3×3 k-mesh): 4.1 min on 32 vCPUs (Intel Xeon).", "Our DFT code, DD-RSH-CAM's screened stand-in single point with band energies (36 atoms, 3×3×3 k-mesh, bands at 2 k-points): 4.0 min on 32 vCPUs (Intel Xeon).", "Our DFT code, r²SCAN single point (36 atoms, 3×3×3 k-mesh): 49 s on 4 vCPUs (Intel Xeon).", "Our DFT code, HSE06 single point with band energies (36 atoms, 3×3×3 k-mesh, bands at 2 k-points): 3.5 min on 32 vCPUs (Intel Xeon).", "Our DFT code, r²SCAN single point with band energies (36 atoms, 32 k-points, bands at 4 k-points): 21 s on 16 vCPUs (Intel Xeon).", "Our DFT code, r²SCAN DFPT Γ-point phonons, permittivity and Born charges with their ground state (36 atoms, 36 k-points, further k-points of its own for the field's response): 7.3 min on 16 vCPUs (Intel Xeon).", "pydefect, finite-size charge corrections, 14 runs: 2 to 3 s each on 4 vCPUs, summing to 30 s.", "Its runs, timed or not, include those on the perfect crystal, and the semilocal search for the defect's structures."]}}